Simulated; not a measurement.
{"formula": "C11H13Cl2N3OPt", "space_group": "P-1", "property": "Bader charges", "method": {"name": "r²SCAN+rVV10, with Bader's analysis of the density", "program": "our DFT code", "known_error": "In our tests on over 100 crystals, our DFT code's and VASP's mean charges of an element differed by 0.01 e in the median, and by about 0.3 e at most, in perchlorates, where our DFT code's match a calculation with all the electrons."}, "notes": ["Sites are numbered by element in the order of the structure's list, and are given only where an element's atoms differ by 0.05 e or more.", "A Bader charge is not an oxidation state: in a salt it's usually smaller, and in an alloy it also counts how the atoms share the space.", "Our own script averages the atoms' charges, and gives any maximum of the density on a bond between two like atoms of a non-metal or metalloid to those atoms.", "The values leave out spin–orbit coupling.", "The remaining notes are on the crystal's structure and ground state.", "In a crystal of molecules, the gap in r²SCAN+rVV10 was typically 35 to 45% narrower than by G₀W₀ in our tests.", "With spin–orbit coupling a gap in r²SCAN+rVV10 is usually too narrow, so it needn't be nearer the real one than the gap without."], "values": {"mean_charges_e": {"N": -0.92, "H": 0.12, "Pt": 0.75, "C": 0.25, "O": -1.23, "Cl": -0.55}, "charges_of_unlike_sites_e": {"N1": -0.83, "N2": -0.7, "N3": -1.23, "H1": 0.11, "H2": 0.56, "H3": 0.07, "H4": 0.13, "H5": 0.09, "H6": 0.08, "H7": 0.04, "H8": 0.06, "H9": 0.13, "H10": 0.05, "H11": 0.12, "H12": 0.09, "H13": 0.09, "C1": 0.51, "C2": 0.43, "C3": 0.47, "C4": 0.49, "C5": -0.1, "C6": 1.0, "C7": 0.0, "C8": 0.02, "C9": 0.01, "C10": -0.02, "C11": -0.09}, "mean_basin_volumes_Å3": {"N": 11.2, "H": 6.0, "Pt": 20.4, "C": 10.3, "O": 19.4, "Cl": 30.0}}, "structure": {"cell": {"a": 8.929, "b": 8.668, "c": 9.643, "alpha": 102.08, "beta": 99.94, "gamma": 110.4}, "sites": [["N", "2i", 0.0478, 0.184, 0.1202], ["N", "2i", 0.051, 0.2469, 0.0057], ["N", "2i", 0.0861, 0.3606, 0.7849], ["H", "2i", -0.0159, 0.4429, 0.6231], ["H", "2i", 0.0494, 0.839, 0.8325], ["H", "2i", 0.1331, 0.0668, 0.4815], ["H", "2i", 0.2056, 0.1073, 0.2525], ["H", "2i", 0.2332, 0.5183, 0.5247], ["H", "2i", 0.2187, 0.9242, 0.4], ["H", "2i", 0.3538, 0.1286, 0.5183], ["H", "2i", 0.3693, 0.8447, 0.7585], ["H", "2i", 0.4056, 0.2044, 0.0715], ["H", "2i", 0.414, 0.8477, 0.5835], ["H", "2i", 0.4676, 0.3552, 0.8606], ["H", "2i", 0.4825, 0.4791, 0.6513], ["H", "2i", 0.4914, 0.0401, 0.7281], ["Pt", "2i", 0.1053, 0.6948, 0.1216], ["C", "2i", 0.0937, 0.4251, 0.6705], ["C", "2i", 0.1884, 0.1605, 0.1625], ["C", "2i", 0.1958, 0.2653, 0.9734], ["C", "2i", 0.2193, 0.3346, 0.8517], ["C", "2i", 0.2337, 0.0236, 0.4994], ["C", "2i", 0.235, 0.9468, 0.6246], ["C", "2i", 0.233, 0.4675, 0.6182], ["C", "2i", 0.2869, 0.2102, 0.0707], ["C", "2i", 0.3631, 0.3765, 0.8052], ["C", "2i", 0.3702, 0.4448, 0.6876], ["C", "2i", 0.3859, 0.9157, 0.6779], ["O", "2i", 0.117, 0.9107, 0.6782], ["Cl", "2i", 0.275, 0.6289, 0.2871], ["Cl", "2i", 0.3059, 0.7709, -0.001]], "relaxed_in": "r²SCAN+rVV10", "starting_structure": "a measured one from the Crystallography Open Database"}, "ground_state": {"method": "r²SCAN+rVV10", "program": "our DFT code", "energy_above_hull_meV_per_atom": 233, "magnetic_order": "none"}, "notes_on_the_results": {"notes": ["The remaining notes are on the crystal's structure and ground state.", "Its volume ends 6% smaller than in the measured structure from which it began. The calculation leaves out thermal and zero-point expansion."]}, "run_times": {"this_property": ["Our DFT code, r²SCAN+rVV10 single point with Bader charges (62 atoms, 80 k-points): 69 s on 16 vCPUs (Intel Xeon)."]}}